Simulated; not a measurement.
{"formula": "Cu2CdSnSeS3", "space_group": "Cm", "property": "lattice thermal conductivity", "of": {"temperature_K": 600}, "method": {"name": "the phonons' Boltzmann equation with three-phonon, four-phonon and isotope scattering, and wave-like tunnelling between branches, on forces from r²SCAN", "program": "The DFT code, phono3py 4.13 and FourPhonon 1.3, with our own scripts for the force constants", "known_error": "In our tests near 300 K, some in PBEsol, crystals that were too anharmonic for this method or had imaginary modes came out at 0.3 to 4 times the measured value."}, "notes": ["Se and S are ordered here on sites with like surroundings, over which a real sample may mix them at random. The conductivity is the ordered model's. Scattering by disorder is left out, so the disordered alloy's may be several times lower, above all where it mixes unlike masses.", "Wavevectors q are in the reciprocal axes of the conventional cell.", "The values leave out spin–orbit coupling.", "The remaining notes are on the crystal's structure and ground state.", "r²SCAN puts Cu's and Ag's filled d levels too high, so such a compound's gap is typically 0.6 to 1.1 eV too narrow, and can close."], "caution": "Some of these results are doubtful; see the notes after them.", "values": {"conductivity_W_per_m_K": null}, "structure": {"cell": {"a": 7.983, "b": 7.986, "c": 6.79, "beta": 125.66}, "sites": [["Cu", "4b", 0, 0.2354, 0], ["Cd", "2a", 0.4931, 0, 0.4782], ["Sn", "2a", 0.9869, 0, 0.4844], ["Se", "2a", 0.3792, 0, 0.773], ["S", "2a", 0.8859, 0, 0.7622], ["S", "4b", 0.3524, 0.2596, 0.2079]], "relaxed_in": "r²SCAN", "starting_structure": "a calculated one from the Open Quantum Materials Database"}, "ground_state": {"method": "r²SCAN", "program": "dft", "energy_above_hull_meV_per_atom": 17, "magnetic_order": "none"}, "notes_on_the_results": {"notes": ["The conductivity isn't settled, since in displacements as large as thermal motion's at 600 K the cubic forces are 32.6% of the harmonic ones, and we trust force constants of the lattice at rest only up to 30%. Its phonons' widths are on average 8.0% of their frequencies. The fitted force constants give no imaginary phonon.", "The solution itself came to 2.26 W/(m K), as a mean over directions. That and the figures below may be far off, and count as no values. In our tests, crystals that were too anharmonic mostly came out at 0.4 to 0.9 times their measured conductivities, but CuI at 4 times. The force constants were fitted to the forces in 178 randomly displaced supercells, without the long-range forces of Born charges, for which the crystal's gap in r²SCAN is too narrow.", "By direction, the solution came to 2.48 W/(m K) along a, 2.25 along b and 2.18 along c, and its principal values are 2.06, 2.25 and 2.48. The lowest lies 4° from the normal to a and b.", "The heat capacity is 1.85 MJ/(m³ K). In displacements as large as classical thermal motion's, the cubic forces are 33% of the harmonic ones. The strongest bonds set that figure, which says little of a loosely held atom. Over all the modes, most of which carry little heat, the phonons' widths are on average 8.0% of their frequencies, and would be 4.0% without four-phonon scattering. Four-phonon collisions make 31% of the scattering of those that carry the heat.", "Half of the heat is carried by phonons below 30 cm⁻¹, and nine tenths below 59, in a spectrum that reaches 342 and whose widest gap runs from 184 to 216. Half is carried by free paths of over 71 nm, in modes that hold 0.36% of the heat capacity. Half is carried by phonons that are faster than 2.2 km/s, and half by those that live longer than 29 ps. These medians follow whichever modes still carry the heat, so more scattering can raise them.", "By frequency, 22% of the heat is carried below 20 cm⁻¹, and from there, in steps of 10 cm⁻¹, the shares are 29, 24, 11, 4, 2, 2 and 1%, with 4% above 90. By branch, counted from the lowest at each wavevector, the first 6 carry 35, 33, 23, 1, 1 and 2%, and the other 18 together 7%.", "These are the 8 modes with the largest shares of the heat on this mesh of 1,458 wavevectors, each with its number of equivalent wavevectors, its frequency, speed and lifetime, and their joint share: branch 3 at q = (1/9, 0, 0), ×2, 27 cm⁻¹, 4.6 km/s, 50 ps, 3.2%; branch 3 at q = (0, 1/9, 0), ×2, 21 cm⁻¹, 4.5 km/s, 64 ps, 3.1%; branch 3 at q = (1/9, 1/9, 0), ×4, 32 cm⁻¹, 4.2 km/s, 34 ps, 3.0%; branch 3 at q = (1/9, 1/9, −1/9), ×4, 32 cm⁻¹, 4.2 km/s, 28 ps, 2.4%; branch 3 at q = (1/9, 0, −1/9), ×2, 27 cm⁻¹, 4.6 km/s, 38 ps, 2.4%; branch 3 at q = (0, 0, 1/9), ×2, 27 cm⁻¹, 4.0 km/s, 48 ps, 2.3%; branch 1 at q = (1/9, 1/9, −1/9), ×4, 14 cm⁻¹, 2.4 km/s, 74 ps, 1.9%; branch 2 at q = (0, 1/9, 0), ×2, 11 cm⁻¹, 2.3 km/s, 150 ps, 1.9%. The modes nearest Γ also stand for the longer waves that the mesh misses, so their shares, and those of the lowest frequencies, depend on the mesh. The four-phonon rates are sampled at random, so the lifetime and share of a mode that is scattered mostly that way can be far off.", "It would be 46% higher without four-phonon scattering, the same with one isotope of each element, and the same by relaxation times, which treat every collision as resisting the flow. Tunnelling between modes gives 7% of it, or 0.16 W/(m K), which is left out of the shares of the heat above. Our own correction for the longest sound waves, which phono3py's mesh samples poorly, gives 15% of the conductivity. In grains of 100 nm, whose walls scatter every phonon, it is 1.35 W/(m K), or 60% as much. Of the heat in those grains, tunnelling aside, half is carried below 35 cm⁻¹ and nine tenths below 77, and the lowest three branches carry 83%. With the bulk crystal's tunnelling, the conductivity within such a grain is 1.49 W/(m K) along a, 1.40 along b and 1.28 along c. Tunnelling isn't calculated again for the mean values without four-phonon scattering, with one isotope of each element and in grains, but is held at 0.16 W/(m K).", "By the fitted force constants, the lowest optical mode at Γ is 56 cm⁻¹, moving the atoms mostly along b, with 37% of its kinetic energy on Cu, 35% on Cd and 13% on Se; and the lowest mode of the waves that double the cell, at q = (1, 0, 1/2), is 43 cm⁻¹, moving the atoms mostly along a, with 47% of its kinetic energy on Cd, 25% on Sn and 22% on Se.", "At 600 K its phonons are strongly damped. Heat then also shifts their frequencies, which is left out, and can change the value by a third or more.", "A separate calculation of its harmonic spectrum, by frozen waves, found no imaginary mode at its own wavevectors."]}, "run_times": {"this_property": ["Drawing of randomly displaced supercells: 2 s on 4 vCPUs (AMD EPYC).", "r²SCAN single point, 182 runs: from 14 s (24 atoms, 36 k-points) to 77 s (40 atoms, 32 k-points) on 16 vCPUs, summing to 80 min.", "phono3py and FourPhonon, phonon Boltzmann transport with three-phonon scattering and randomly sampled four-phonon processes, after a fit of force constants to given forces (8 atoms, 1,458 three-phonon q-points): 5.7 min on 16 vCPUs (Intel Xeon).", "Together these used 23 vCPU-hours."]}}